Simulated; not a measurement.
{"material": "Pt₃Zn on diamond(001)", "family": "contacts to diamond", "design": {"semiconductor": "diamond", "face": "(001)", "contact": "Pt3Zn", "termination": null}, "name": "Pt₃Zn on diamond(001)", "semiconductor": "diamond", "semiconductor_face": "(001)", "contact": "Pt3Zn", "contact_structure": "relaxed from COD 1522607", "contact_space_group": "Pm-3m", "spin": "none, so any magnetic order is left out", "terminating_element": null, "segregated_element": null, "method": "Periodic cells of alternating semiconductor and contact, each with two interfaces and its own orientation of the contact, which takes the strain. The learned potential PET-MAD chose each cell's endings and arrangement. Our DFT code then relaxed all but the semiconductor's middle in r²SCAN (PAW, 480 eV). A barrier joins r²SCAN's Fermi level to the bulk's HSE06 band edges through the electrostatic potential in that middle, with spin–orbit coupling in the valence edge. It and the interface energy are means of the cell's two interfaces. The interface energy is against the bulk semiconductor and the strained contact, whose strain energy is the learned potential's, at the chemical potentials given, which are in the middle of any range that is left free, and against the pure element for any added atoms. That with no reservoir has each cell at the potentials that favour it least, of those that the two crystals allow. A relaxation has settled once its forces are under 0.12 eV/Å and the next step promises under 0.03 eV, or once they are under 0.35 eV/Å and two steps have gained under 0.03 eV.", "check_against_measurements": {"summary": "This method failed its comparison with measurements on such contacts. Against published hole barriers of 38 contacts on bare or terminated diamond, it was 0.62 eV off (root mean square), and 0.31 eV too high on average. The difference between two contacts or terminations was 0.66 eV off, which ties with the 0.67 eV of predicting none. Compounds and interface energies are unchecked. That comparison came before terminated faces were made to keep their order, and a rerun of most of those cases was no better. The calculated gap is 5.30 eV, against a measured 5.47 (as quoted by Baumann and Nemanich, Journal of Applied Physics 83, 2072, 1998). So these values are this method's, and aren't known to be a real contact's.", "properties": {}}, "notes": ["with one cell, the barrier is that of the arrangement found, and another search could give a different one", "every interface is clean and at 0 K; the search lets the outer 3 to 4 Å of each crystal mix, which for a reactive metal can take up most or all of the contact, as that may be only 11 Å thick", "the search is short and can miss the lowest arrangement, and the barriers have no image lowering or band bending", "the k-mesh is shifted to leave out the zone's centre, so states at a band's very edge aren't sampled; a negative barrier means that the Fermi level lies in the band, and its size is rough", "VASP supplied the band edges' small steps from the k-mesh to the true extrema, and the spin–orbit shift"], "caution": "Some of these results are doubtful; see the notes after them.", "electron_barrier_eV": 4.73, "hole_barrier_eV": 0.56, "hse06_band_gap_eV": 5.3, "interface_energy_J_per_m2": 4.41, "interface_energy_with_no_reservoir_J_per_m2": 4.66, "values_are": "means over the cells", "cells_without_a_result": 0, "barrier_standard_error_eV": 0.14, "barrier_standard_error_is": "from the 0.14 eV by which such a contact's cells usually scatter", "chemical_potentials_against_the_elements_eV": {"C": 0.0, "Pt": -0.24, "Zn": -0.73}, "cells": [{"contact_face": "(100)", "contact_strains_percent": [2.2, 2.2], "area_angstrom2": 31.7, "formula": "C100Pt20Zn8", "electron_barrier_eV": 4.73, "hole_barrier_eV": 0.56, "interface_energy_J_per_m2": 4.41, "k_mesh": [6, 6, 1], "largest_force_eV_per_angstrom": 0.275, "relaxation_settled": true, "thickest_mixed_layer_angstrom": 0.0, "contact_atoms": 28, "contact_atoms_over_3.6_angstrom_from_the_semiconductors": 20, "structure_from_the_learned_potential": {"lattice_angstrom": [[2.518, 5.035, 0.0], [-5.035, 2.518, 0.0], [-2.381, 1.194, 32.012]], "species": ["Pt", "Pt", "Pt", "Pt", "Zn", "Zn", "Pt", "Pt", "C", "C", "C", "C", "C", "C", "C", "C", "C", "C", "C", "C", "C", "C", "C", "C", "C", "C", "C", "C", "C", "C", "C", "C", "C", "C", "C", "C", "C", "C", "C", "C", "C", "C", "C", "C", "C", "C", "C", "C", "C", "C", "C", "C", "C", "C", "C", "C", "C", "C", "C", "C", "C", "C", "C", "C", "C", "C", "C", "C", "C", "C", "C", "C", "C", "C", "C", "C", "C", "C", "C", "C", "C", "C", "C", "C", "C", "C", "C", "C", "C", "C", "C", "C", "C", "C", "C", "C", "C", "C", "C", "C", "C", "C", "C", "C", "C", "C", "C", "C", "Pt", "Pt", "Zn", "Zn", "Pt", "Pt", "Pt", "Pt", "Zn", "Zn", "Pt", "Pt", "Pt", "Pt", "Pt", "Pt", "Zn", "Zn", "Pt", "Pt"], "cartesian_positions_angstrom": [[-1.246, 3.765, -11.937], [-3.762, 5.02, -11.821], [-2.503, 1.244, -11.751], [-5.022, 2.502, -11.695], [-1.517, 5.295, -9.939], [-1.002, 2.247, -9.929], [1.108, 4.027, -9.52], [-3.636, 3.515, -9.511], [1.252, 2.518, -8.079], [-1.269, 5.549, -7.978], [-1.257, 1.992, -7.966], [1.252, 5.384, -7.909], [-3.782, 2.158, -7.904], [-2.527, 5.105, -7.196], [0.004, 2.43, -7.188], [-2.496, 2.413, -7.128], [-0.033, 5.127, -7.129], [-0.008, -0.006, -7.084], [-2.489, 3.766, -6.312], [-0.032, 3.771, -6.306], [0.063, 1.236, -6.199], [-2.584, 6.299, -6.205], [-2.515, 1.252, -6.138], [-1.265, 3.766, -5.386], [-3.743, 3.774, -5.35], [1.229, 3.778, -5.349], [-1.241, 1.257, -5.312], [-1.279, 6.292, -5.313], [1.257, 2.516, -4.459], [-1.252, 2.516, -4.45], [-1.263, 5.023, -4.458], [-3.773, 2.518, -4.444], [1.255, 5.034, -4.444], [0.0, 5.036, -3.561], [-2.518, 2.518, -3.561], [-2.518, 5.036, -3.561], [0.0, 0.0, -3.561], [0.0, 2.518, -3.561], [0.0, 6.294, -2.67], [-2.518, 3.777, -2.67], [-2.518, 6.294, -2.67], [0.0, 1.259, -2.67], [0.0, 3.777, -2.67], [1.259, 3.777, -1.78], [-1.259, 1.259, -1.78], [-1.259, 3.777, -1.78], [-1.259, 6.294, -1.78], [-3.777, 3.777, -1.78], [1.259, 5.036, -0.89], [-1.259, 2.518, -0.89], [-1.259, 5.036, -0.89], [-3.777, 2.518, -0.89], [1.259, 2.518, -0.89], [-2.518, 5.036, 0.0], [0.0, 0.0, 0.0], [0.0, 2.518, 0.0], [0.0, 5.036, 0.0], [-2.518, 2.518, 0.0], [-2.518, 6.294, 0.89], [0.0, 1.259, 0.89], [0.0, 3.777, 0.89], [-2.518, 1.259, 0.89], [-2.518, 3.777, 0.89], [-1.259, 3.777, 1.78], [-1.259, 6.294, 1.78], [-3.777, 3.777, 1.78], [1.259, 3.777, 1.78], [-1.259, 1.259, 1.78], [-1.259, 5.036, 2.67], [-3.777, 2.518, 2.67], [1.259, 2.518, 2.67], [1.259, 5.036, 2.67], [-1.259, 2.518, 2.67], [0.0, 2.518, 3.561], [0.0, 5.036, 3.561], [-2.518, 2.518, 3.561], [-2.518, 5.036, 3.561], [0.0, 0.0, 3.561], [-2.514, 1.26, 4.446], [0.009, 1.26, 4.449], [0.006, 3.778, 4.456], [-2.517, 6.295, 4.449], [-2.51, 3.773, 4.451], [-1.259, 6.302, 5.331], [-1.256, 3.78, 5.344], [-1.249, 1.265, 5.33], [1.258, 3.772, 5.347], [-3.761, 3.788, 5.342], [1.246, 5.04, 6.195], [-3.754, 2.522, 6.198], [-1.214, 2.522, 6.234], [-1.281, 5.04, 6.232], [-3.77, 5.037, 6.273], [0.004, -0.003, 7.023], [-2.445, 2.507, 7.079], [-0.057, 5.051, 7.089], [0.039, 2.515, 7.194], [-2.541, 5.044, 7.192], [-2.508, 1.264, 7.976], [-2.538, 6.393, 8.018], [0.034, 1.16, 8.007], [-0.011, 3.855, 8.076], [-2.506, 3.704, 8.066], [-1.242, 0.901, 8.797], [-1.259, 6.647, 8.803], [-3.76, 3.253, 8.838], [1.25, 4.294, 8.849], [-1.259, 3.779, 8.962], [-1.112, 2.266, 10.379], [-1.396, 5.29, 10.423], [-3.502, 3.492, 10.787], [1.036, 4.021, 10.824], [-2.362, 1.171, 12.572], [-2.371, 7.458, 12.622], [-1.101, 3.698, 12.701], [-3.619, 4.961, 12.807], [0.763, 4.366, 14.559], [-2.979, 3.031, 14.549], [-0.519, 1.776, 14.55], [-1.69, 5.615, 14.563], [-2.365, 1.181, 16.443], [-3.627, 4.955, 16.44], [-4.882, 2.438, 16.443], [-1.108, 3.695, 16.442], [0.762, 4.366, 18.328], [-2.975, 3.033, 18.331], [-0.522, 1.779, 18.328], [-1.693, 5.614, 18.329]]}, "structure_relaxed_in_r2scan": {"lattice_angstrom": [[2.518, 5.035, 0.0], [-5.035, 2.518, 0.0], [-2.441, 1.203, 31.633]], "species": ["Pt", "Pt", "Pt", "Pt", "Zn", "Zn", "Pt", "Pt", "C", "C", "C", "C", "C", "C", "C", "C", "C", "C", "C", "C", "C", "C", "C", "C", "C", "C", "C", "C", "C", "C", "C", "C", "C", "C", "C", "C", "C", "C", "C", "C", "C", "C", "C", "C", "C", "C", "C", "C", "C", "C", "C", "C", "C", "C", "C", "C", "C", "C", "C", "C", "C", "C", "C", "C", "C", "C", "C", "C", "C", "C", "C", "C", "C", "C", "C", "C", "C", "C", "C", "C", "C", "C", "C", "C", "C", "C", "C", "C", "C", "C", "C", "C", "C", "C", "C", "C", "C", "C", "C", "C", "C", "C", "C", "C", "C", "C", "C", "C", "Pt", "Pt", "Zn", "Zn", "Pt", "Pt", "Pt", "Pt", "Zn", "Zn", "Pt", "Pt", "Pt", "Pt", "Pt", "Pt", "Zn", "Zn", "Pt", "Pt"], "cartesian_positions_angstrom": [[-1.265, 3.782, -11.691], [-3.782, 5.041, -11.749], [-2.523, 1.266, -11.655], [-5.041, 2.523, -11.573], [-1.677, 5.541, -9.931], [-0.847, 2.021, -9.929], [0.932, 4.113, -9.51], [-3.452, 3.442, -9.514], [1.258, 2.518, -8.087], [-1.266, 5.557, -7.959], [-1.254, 1.997, -7.954], [1.251, 5.406, -7.881], [-3.766, 2.146, -7.89], [-2.532, 5.106, -7.199], [0.014, 2.448, -7.195], [-2.499, 2.429, -7.114], [-0.025, 5.134, -7.114], [0.005, -0.002, -7.098], [-2.486, 3.773, -6.306], [-0.023, 3.787, -6.31], [0.063, 1.246, -6.209], [-2.583, 6.304, -6.208], [-2.518, 1.264, -6.126], [-1.254, 3.776, -5.388], [-3.745, 3.776, -5.354], [1.228, 3.777, -5.349], [-1.238, 1.262, -5.309], [-1.28, 6.293, -5.31], [1.259, 2.516, -4.457], [-1.251, 2.526, -4.452], [-1.267, 5.028, -4.454], [-3.774, 2.521, -4.444], [1.256, 5.035, -4.442], [0.0, 5.036, -3.561], [-2.518, 2.518, -3.561], [-2.518, 5.036, -3.561], [0.0, 0.0, -3.561], [0.0, 2.518, -3.561], [0.0, 6.294, -2.67], [-2.518, 3.777, -2.67], [-2.518, 6.294, -2.67], [0.0, 1.259, -2.67], [0.0, 3.777, -2.67], [1.259, 3.777, -1.78], [-1.259, 1.259, -1.78], [-1.259, 3.777, -1.78], [-1.259, 6.294, -1.78], [-3.777, 3.777, -1.78], [1.259, 5.036, -0.89], [-1.259, 2.518, -0.89], [-1.259, 5.036, -0.89], [-3.777, 2.518, -0.89], [1.259, 2.518, -0.89], [-2.518, 5.036, 0.0], [0.0, 0.0, 0.0], [0.0, 2.518, 0.0], [0.0, 5.036, 0.0], [-2.518, 2.518, 0.0], [-2.518, 6.294, 0.89], [0.0, 1.259, 0.89], [0.0, 3.777, 0.89], [-2.518, 1.259, 0.89], [-2.518, 3.777, 0.89], [-1.259, 3.777, 1.78], [-1.259, 6.294, 1.78], [-3.777, 3.777, 1.78], [1.259, 3.777, 1.78], [-1.259, 1.259, 1.78], [-1.259, 5.036, 2.67], [-3.777, 2.518, 2.67], [1.259, 2.518, 2.67], [1.259, 5.036, 2.67], [-1.259, 2.518, 2.67], [0.0, 2.518, 3.561], [0.0, 5.036, 3.561], [-2.518, 2.518, 3.561], [-2.518, 5.036, 3.561], [0.0, 0.0, 3.561], [-2.513, 1.259, 4.445], [0.008, 1.261, 4.45], [-0.003, 3.775, 4.455], [-2.521, 6.292, 4.451], [-2.512, 3.778, 4.455], [-1.259, 6.286, 5.329], [-1.258, 3.774, 5.354], [-1.251, 1.265, 5.332], [1.25, 3.775, 5.347], [-3.764, 3.774, 5.348], [1.237, 5.041, 6.203], [-3.753, 2.508, 6.204], [-1.221, 2.515, 6.25], [-1.29, 5.036, 6.246], [-3.775, 5.034, 6.274], [0.0, -0.005, 7.019], [-2.45, 2.499, 7.102], [-0.065, 5.042, 7.103], [0.036, 2.509, 7.204], [-2.548, 5.035, 7.201], [-2.513, 1.253, 7.992], [-2.532, 6.382, 8.005], [0.024, 1.161, 8.007], [-0.005, 3.846, 8.092], [-2.5, 3.7, 8.089], [-1.246, 0.88, 8.777], [-1.264, 6.656, 8.781], [-3.768, 3.25, 8.848], [1.265, 4.292, 8.853], [-1.254, 3.776, 8.974], [-0.936, 2.195, 10.382], [-1.554, 5.354, 10.418], [-3.339, 3.241, 10.819], [0.904, 4.204, 10.829], [-2.452, 1.207, 12.454], [-2.458, 7.494, 12.561], [-1.182, 3.73, 12.649], [-3.701, 4.978, 12.606], [0.694, 4.37, 14.433], [-3.07, 3.077, 14.428], [-0.58, 1.804, 14.393], [-1.795, 5.646, 14.405], [-2.445, 1.208, 16.267], [-3.707, 4.985, 16.265], [-4.964, 2.468, 16.269], [-1.188, 3.726, 16.263], [0.694, 4.368, 18.104], [-3.069, 3.083, 18.103], [-0.574, 1.808, 18.132], [-1.804, 5.646, 18.134]]}}], "notes_on_the_results": {"notes": ["at hole barriers under 0.59 eV the Fermi level is inside r²SCAN's own valence band, whose holes may hold the barrier up", "the search could add or remove atoms at the chemical potentials given, as if from a reservoir, and the interface energy includes what that gained; had the two crystals been their only source, with pure elements left over, the same cells would give 4.66 J/m², or less if those elements reacted in turn"]}, "run_times": ["structure search with the learned potential PET-MAD (128 atoms): 895 s on 16 vCPUs (AMD EPYC).", "r²SCAN relaxation in our DFT code (128 atoms): 123 s on 16 vCPUs (AMD EPYC).", "r²SCAN single point in our DFT code (128 atoms): 243 s on 16 vCPUs (AMD EPYC)."]}